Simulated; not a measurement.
{"formula": "BaSrMnSe3", "space_group": "Pnma", "property": "electric field gradients and quadrupole couplings", "method": {"name": "r²SCAN+rVV10", "program": "dft", "known_error": "In our tests on 74 crystals, none a known magnet or with a U, 83 quadrupole couplings lay typically 10% from the measured ones, but small ones can be far off, and in four salts with nearly degenerate d orbitals Fe's Mössbauer splittings were mostly 1.6 to 3 times too large."}, "notes": ["The gradients are for atoms at rest. Vzz is the tensor's principal value of largest size. A coupling is the size of eQVzz/h, for the isotope's tabulated quadrupole moment Q (Stone, IAEA, INDC(NDS)-0833, 2021). A site's number counts its element's sites in the structure's order.", "The gradients are those of the magnetic state, whose order, uneven filling of the orbitals or slight distortion can give a site a gradient or an asymmetry that the structure's symmetry forbids. Where it makes a site's atoms differ, the largest is given. An NQR line leaves out the hyperfine field of that order, which would split it.", "The remaining notes are on the crystal's structure and ground state.", "Without a U, the gap in r²SCAN+rVV10 of a compound with moments on an open d shell can be several times too narrow.", "r²SCAN+rVV10 can choose the wrong magnetic order, or give one to a crystal that really has none."], "caution": "Some of these results are doubtful; see the notes after them.", "values": {"sites": {"Ba": {"Vzz_1e21_V_per_m2": -4.62, "asymmetry": 0.24, "isotope": "137Ba", "quadrupole_coupling_size_MHz": 26.4, "highest_NQR_line_MHz": 13.3}, "Sr": {"Vzz_1e21_V_per_m2": 2.52, "asymmetry": 0.99, "isotope": "87Sr", "quadrupole_coupling_size_MHz": 18.6, "highest_NQR_line_MHz": 2.84}, "Mn": {"Vzz_1e21_V_per_m2": -1.28, "asymmetry": 0.9, "Vzz_axis": "at 24° to its shortest bond (to Se)", "isotope": "55Mn", "quadrupole_coupling_size_MHz": 10.2, "highest_NQR_line_MHz": 2.74}, "Se1": {"Vzz_1e21_V_per_m2": 9.29, "asymmetry": 0.87}, "Se2": {"Vzz_1e21_V_per_m2": 7.04, "asymmetry": 0.18}, "Se3": {"Vzz_1e21_V_per_m2": 6.24, "asymmetry": 0.35}}}, "structure": {"cell": {"a": 9.051, "b": 4.428, "c": 17}, "sites": [["Ba", "4c", 0.0784, 0.25, 0.2082], ["Sr", "4c", 0.2514, 0.25, 0.9574], ["Mn", "4c", 0.1254, 0.25, 0.6313], ["Se", "4c", 0.0028, 0.25, 0.4024], ["Se", "4c", 0.1869, 0.25, 0.7764], ["Se", "4c", 0.371, 0.25, 0.563]], "relaxed_in": "r²SCAN+rVV10", "starting_structure": "a calculated one from the Open Quantum Materials Database"}, "ground_state": {"method": "r²SCAN+rVV10", "program": "dft", "energy_above_hull_meV_per_atom": 21, "magnetic_order": "antiferromagnetic"}, "notes_on_the_results": {"notes": ["By Löwdin's projections, Mn's d orbitals hold 5.39 electrons, and dxy + dx²−y² − (dxz + dyz)/2 − dz² is −0.02, with z along the axis of Vzz. These counts move charge from anions to cations, so they compare only between sites with like neighbours, and to about 0.03 electron. A positive imbalance makes Vzz more positive, but uneven p orbitals, which aren't counted, often outweigh it.", "Where the asymmetry is near 1, Vzz's sign and axis say little.", "The remaining notes are on the crystal's structure and ground state.", "Another structure of this formula, one from OQMD in space group Pnma too but with its atoms arranged differently, lies 9 meV per atom below the crystal."]}, "run_times": {"this_property": ["r²SCAN+rVV10 single point with electric field gradients (48 atoms, 36 k-points, spin-polarised): 6.2 min on 16 vCPUs (AMD EPYC).", "r²SCAN+rVV10 single point (48 atoms, 36 k-points, spin-polarised): 7.0 min on 16 vCPUs (AMD EPYC).", "Together these used 3.5 vCPU-hours."]}}